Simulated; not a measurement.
{"formula": "Co4GaGe3", "space_group": "R3", "property": "a calculation that gave no result", "of": {"calculation": "small strains"}, "method": {"name": "small strains, for the crystal as relaxed in r²SCAN", "program": "The DFT code for the ground state"}, "notes": ["The remaining notes are on the crystal's structure and ground state.", "r²SCAN puts the magnetic metals Cr, Fe and Co too low in energy beside many of their compounds, so one that has been made can seem unstable, most of all where that element is among its competing phases.", "r²SCAN can give a metal moments that are too large, or that the real one lacks, and can choose the wrong order."], "structure": {"cell": {"a": 6.487, "c": 8.068}, "sites": [["Co", "3a", 0, 0, 0], ["Co", "9b", 0.0124, 0.2566, 0.4792], ["Ga", "3a", 0, 0, 0.7016], ["Ge", "9b", 0.1021, 0.713, 0.913]], "relaxed_in": "r²SCAN", "starting_structure": "a calculated one from the Materials Project"}, "ground_state": {"method": "r²SCAN", "program": "dft", "energy_above_hull_meV_per_atom": 39, "magnetic_order": "ferromagnetic"}, "notes_on_the_results": {"notes": ["A strained cell's electrons did not reach self-consistency."]}, "run_times": {"this_calculation": ["r²SCAN relaxation in a fixed cell for the elastic constants, with its SCF unconverged, 5 runs (8 atoms, 15×15×15 k-mesh, spin-polarised): 24 to 47 min each on 16 vCPUs, summing to 2.9 h.", "r²SCAN relaxation in a fixed cell for the elastic constants, with its SCF unconverged, 3 runs (8 atoms, 15×15×15 k-mesh, spin-polarised): 5.4 to 12 min each on one H100 GPU, summing to 28 min.", "r²SCAN relaxation in a fixed cell for the elastic constants (8 atoms, 15×15×15 k-mesh, spin-polarised, 4 steps): 32 min on 16 vCPUs (AMD EPYC).", "Together these used 55 vCPU-hours and 28 min of an H100."]}}